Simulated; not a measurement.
{"material": "amorphous Sb₂₇Ge₈Se₅₇Te₈", "family": "infrared chalcogenide glasses", "design": {"base": "Se", "second": "Te", "second_percent": 8, "third": "Ge", "third_percent": 8, "fourth": "Sb", "fourth_percent": 27}, "nominal_atomic_percent": {"Ge": 8.0, "Sb": 27.0, "Se": 57.0, "Te": 8.0}, "method": "One cell of this glass, which learned potentials quenched from the melt and DFT then relaxed. One cell's values scatter about the glass's. The melts were cooled under a load, which was chosen to bring six trial glasses near their measured densities. So fast a quench leaves more disorder than a real glass has, and the composition may really crystallise or unmix. VASP then calculated the cells in r²SCAN+rVV10 at one k-point, without spin. A learned potential proposes how the ions follow a strain or a field, and directions in which it slides are pinned. That can leave one cell's modulus a fifth too high. The moduli are Voigt's averages, an upper bound. Neighbours are counted within 0.4 Å of the sum of their covalent radii but not across four-membered rings, and their means are over the atoms. The mean bond length averages each kind of bond's median. The formation energy is from the elements' crystals and molecules, with no correction. The electrons' responses are plain r²SCAN's. The spectrum is of independent electrons on a finer mesh, with the empty bands raised by HSE06's shift. Tauc's line is fitted where α is 100,000 to 400,000 per cm. The index is at 1550 nm, from that spectrum alone. The index leaves out the defects' absorption, below the Tauc gap or under 0.25 eV in r²SCAN. A nearly gapless cell's index can be a fifth from the others'.", "check_against_measurements": {"summary": "Against measurements on chalcogenide films and glasses, this method's mean error, and its root-mean-square error in a change, were: density 3% low and 4% (32 cases, and 1 with no value); Young's modulus 14% low and 20% (32 cases); index 7% high and 11% (18 cases); dielectric constant κ 4% high and 24% (8 cases, and 2 with no value); Tauc gap 22% low and 29% (27 cases). Over amorphous materials of all sorts, they were 1% high and 2% for 50 bond lengths, and 1% high and 13% for 53 coordination numbers. Between like materials the Tauc gap did no better than predicting no change. There were too few cases to judge dielectric constant κ. No formation energy or thermal conductivity was compared.", "properties": {"density": {"bar": "met", "least_change_taken_as_resolved": "10%"}, "Young's modulus": {"bar": "missed, with an error in a change of 20%, against a bar of 13% and 44% for predicting no change", "least_change_taken_as_resolved": "22%"}, "refractive index": {"bar": "missed, with an error in a change of 11%, against a bar of 3.5% and 22% for predicting no change", "least_change_taken_as_resolved": "13%"}, "mean bond length": {"bar": "missed, with an error in a change of 2.7% among films, against a bar of 2% and 22% for predicting no change", "least_change_taken_as_resolved": "4%"}, "mean coordination number": {"bar": "missed, with an error in a change of 13% (15% among films), against a bar of 10% and 69% for predicting no change", "least_change_taken_as_resolved": "17%"}}, "failed": {"Tauc gap, between like materials": "an error in a change of 29%, against a bar of 9% and 24% for predicting no change"}}, "atoms_in_the_cell": {"Ge": 8, "Sb": 26, "Se": 56, "Te": 8}, "density_g_per_cm3": 5.011, "youngs_modulus_gpa": 18.847, "mean_coordination": 2.531, "mean_bond_length_angstrom": 2.589, "formation_energy_ev_per_atom": -0.168, "static_dielectric_constant": 21.125, "refractive_index": 3.157, "tauc_gap_ev": 1.384, "bulk_modulus_gpa": 15.592, "shear_modulus_gpa": 7.257, "electronic_dielectric_constant": 9.418, "hse06_gap_between_levels_at_gamma_ev": 1.558, "failures": [], "structure_from_the_learned_potential": {"cubic_cell_side_angstrom": 14.473, "positions_angstrom": {"Ge": [[12.897, 0.288, 10.55], [6.962, 13.834, 3.234], [10.225, 13.22, 11.912], [0.362, 3.882, 5.652], [8.051, 0.008, 14.425], [11.357, 4.344, 4.403], [4.236, 12.488, 9.484], [14.442, 12.092, 1.854]], "Sb": [[0.121, 4.645, 12.265], [4.76, 7.604, 11.359], [9.077, 3.115, 14.312], [4.903, 2.952, 7.55], [7.591, 9.23, 4.535], [4.127, 6.649, 7.472], [11.831, 10.445, 13.776], [10.839, 8.007, 6.425], [9.877, 12.493, 5.221], [5.09, 6.284, 3.734], [2.166, 10.862, 4.737], [13.714, 4.975, 1.373], [0.9, 10.482, 8.296], [8.401, 5.446, 9.645], [13.162, 12.277, 5.352], [10.614, 7.349, 2.45], [4.637, 11.472, 12.978], [1.206, 0.58, 3.396], [6.01, 13.29, 6.609], [1.028, 0.169, 13.107], [0.715, 3.226, 8.921], [2.914, 3.645, 2.339], [9.986, 6.374, 12.797], [5.273, 0.932, 10.816], [6.84, 7.968, 0.401], [3.783, 9.645, 1.95]], "Se": [[1.145, 12.925, 5.987], [7.879, 1.502, 12.605], [12.591, 3.912, 13.721], [6.4, 9.326, 12.329], [1.668, 2.514, 12.074], [1.525, 8.909, 6.353], [9.694, 1.043, 1.279], [3.422, 0.229, 9.047], [7.347, 1.206, 4.673], [9.403, 14.199, 9.885], [3.531, 14.199, 13.102], [11.802, 0.333, 12.693], [4.465, 11.341, 7.439], [9.341, 8.694, 0.284], [1.567, 5.221, 4.133], [10.04, 4.211, 11.196], [3.695, 1.649, 3.741], [10.519, 9.548, 4.148], [12.703, 2.426, 9.59], [12.912, 10.621, 7.557], [14.205, 11.515, 14.01], [3.604, 4.586, 9.188], [3.885, 7.107, 1.516], [3.079, 11.017, 10.927], [2.805, 9.969, 14.061], [6.89, 2.262, 9.023], [4.916, 8.459, 5.122], [2.145, 13.063, 1.958], [5.185, 12.634, 4.247], [13.013, 2.666, 4.681], [8.839, 12.44, 2.869], [6.07, 5.115, 6.576], [5.694, 8.072, 8.999], [6.329, 12.953, 10.445], [12.47, 0.063, 6.86], [8.004, 11.561, 6.75], [11.271, 11.141, 11.318], [14.255, 5.223, 7.501], [6.27, 10.26, 1.498], [7.563, 6.913, 3.025], [0.463, 13.642, 10.717], [1.491, 2.069, 6.679], [12.997, 13.729, 2.675], [0.007, 10.196, 3.342], [0.925, 2.286, 1.357], [1.29, 5.732, 14.295], [10.742, 4.389, 2.123], [8.707, 12.39, 13.534], [12.915, 7.61, 1.224], [8.283, 7.802, 6.582], [10.553, 5.417, 7.809], [6.005, 14.251, 1.119], [6.385, 5.592, 12.014], [4.89, 2.748, 14.431], [9.175, 7.731, 10.738], [12.324, 6.51, 4.704]], "Te": [[0.71, 8.232, 10.038], [9.775, 0.771, 5.71], [11.534, 13.112, 8.812], [12.427, 7.873, 9.941], [6.669, 4.063, 1.168], [12.613, 7.742, 12.746], [4.319, 3.972, 12.128], [9.291, 4.202, 5.954]]}}, "structure_relaxed_by_dft": {"cubic_cell_side_angstrom": 14.494, "positions_angstrom": {"Ge": [[12.976, 0.207, 10.609], [6.921, 13.869, 3.253], [10.191, 13.258, 11.919], [0.325, 3.903, 5.642], [7.999, 0.049, 14.459], [11.342, 4.348, 4.354], [4.211, 12.516, 9.492], [14.411, 12.12, 1.938]], "Sb": [[0.299, 4.662, 12.363], [4.799, 7.529, 11.376], [8.989, 3.203, 14.41], [4.867, 2.991, 7.496], [7.614, 9.26, 4.505], [4.1, 6.705, 7.474], [11.795, 10.502, 13.83], [10.872, 8.052, 6.407], [9.824, 12.561, 5.289], [5.107, 6.332, 3.691], [2.159, 10.928, 4.771], [13.699, 5.01, 1.41], [1.029, 10.418, 8.38], [8.384, 5.465, 9.591], [13.151, 12.258, 5.431], [10.623, 7.41, 2.366], [4.688, 11.61, 13.01], [1.18, 0.639, 3.464], [5.98, 13.279, 6.658], [1.076, 0.073, 13.178], [0.75, 3.134, 8.916], [2.852, 3.682, 2.265], [10.247, 6.205, 12.678], [5.4, 0.941, 10.732], [6.851, 7.939, 0.311], [3.992, 9.829, 2.014]], "Se": [[1.106, 12.978, 6.024], [7.878, 1.575, 12.653], [12.648, 4.021, 13.678], [6.409, 9.27, 12.383], [1.693, 2.429, 12.097], [1.471, 8.929, 6.323], [9.6, 1.109, 1.336], [3.439, 0.261, 9.051], [7.23, 1.232, 4.718], [9.437, 14.288, 9.918], [3.611, 14.203, 13.095], [11.841, 0.292, 12.724], [4.376, 11.348, 7.443], [9.422, 8.546, 0.099], [1.489, 5.249, 4.089], [9.909, 4.047, 11.116], [3.636, 1.662, 3.7], [10.495, 9.563, 4.077], [12.751, 2.294, 9.561], [13.016, 10.675, 7.881], [14.154, 11.594, 14.107], [3.559, 4.588, 9.154], [3.942, 7.293, 1.507], [3.108, 11.053, 10.989], [2.843, 10.271, 14.236], [6.896, 2.321, 8.952], [4.932, 8.467, 5.185], [2.06, 13.166, 1.952], [5.186, 12.619, 4.267], [12.978, 2.667, 4.713], [8.823, 12.512, 2.919], [6.034, 5.165, 6.55], [5.675, 8.109, 9.022], [6.394, 12.953, 10.239], [12.403, 0.018, 6.874], [7.95, 11.525, 6.767], [11.201, 11.148, 11.353], [14.283, 5.17, 7.552], [6.479, 10.28, 1.421], [7.603, 6.914, 3.061], [0.503, 13.545, 10.797], [1.498, 2.082, 6.624], [12.914, 13.659, 2.904], [0.045, 10.192, 3.348], [0.811, 2.321, 1.399], [1.384, 5.689, 14.448], [10.788, 4.36, 2.056], [8.654, 12.458, 13.537], [12.997, 7.695, 1.265], [8.326, 7.871, 6.595], [10.54, 5.406, 7.743], [5.949, 14.235, 1.127], [6.427, 5.526, 12.002], [4.826, 2.728, 14.421], [9.36, 7.655, 10.693], [12.325, 6.488, 4.698]], "Te": [[0.947, 8.065, 10.001], [9.63, 0.813, 5.768], [11.581, 13.038, 8.858], [12.709, 7.66, 9.976], [6.527, 4.093, 1.2], [12.769, 7.897, 12.783], [4.309, 3.939, 12.079], [9.246, 4.276, 5.858]]}}, "run_times": ["melt and quench on a learned NEP in LAMMPS, and an anneal on PET-MAD-S 1.6, 6 runs (98 to 102 atoms): 702 to 766 s each on 4 vCPUs (Intel Xeon).", "r²SCAN+rVV10 relaxation in VASP, 6 runs (98 to 102 atoms): 757 to 1,343 s each on 16 vCPUs (AMD EPYC, Intel Xeon).", "r²SCAN response to a field in VASP, 3 runs (98 to 102 atoms): 1,241 to 2,827 s each on 16 vCPUs (AMD EPYC, Intel Xeon).", "r²SCAN+rVV10 force constants in VASP, 3 runs (98 to 102 atoms): 472 to 1,036 s each on 16 vCPUs (AMD EPYC).", "r²SCAN+rVV10 elastic constants in VASP, 6 runs (98 to 102 atoms): 633 to 1,860 s each on 16 vCPUs (AMD EPYC, Intel Xeon).", "HSE06 levels in VASP, 4 runs (98 to 102 atoms): 193 to 251 s each on 16 vCPUs (AMD EPYC, Intel Xeon).", "r²SCAN optical spectrum in VASP, 4 runs (98 to 102 atoms): 453 to 762 s each on 16 vCPUs (AMD EPYC, Intel Xeon).", "r²SCAN response to a field in VASP, with no result: 4,746 s on 16 vCPUs (Intel Xeon)."]}